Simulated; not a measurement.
{"formula": "Sr(SCN)2", "space_group": "C2/c", "property": "point defect", "of": {"defect": "S vacancy"}, "method": {"name": "r²SCAN supercell at one k-point, searched from several starting structures in PBEsol, corrected for its size, and set against HSE06's band edges", "program": "VASP 6.6.1, with our DFT code for the band edges and the permittivity, and pydefect 0.10.1 for the correction", "known_error": "Seven anion vacancies' levels were 0.6 eV from measured ones on average; formation energies were 0.5 eV off for Schottky and Frenkel pairs, nearly all in halides, and a like calculation of neutral oxygen vacancies was 0.8 eV off."}, "notes": ["Charges from +2 to 0 were calculated, in a supercell of 56 atoms whose images lie 10.5 Å apart. There, at one mean-value k-point, away from Γ, VASP relaxed four defect structures with PBEsol, and then, with r²SCAN, the best at each charge that the defect held. A relaxation stops, often at its first step in the second functional, once it is predicted to gain under 4 meV more in the first or 8 meV in the second, and that gain is counted. One that runs out of steps may have up to 50 meV left. The size correction (after Kumagai and Oba) uses a static permittivity of 5.4 to 6.9 by axis.", "The remaining notes are on the crystal's structure and ground state.", "The gap in r²SCAN is typically 20 to 30% too narrow, by our tests."], "caution": "Some of these results are doubtful; see the notes after them.", "values": {"host_band_gap_eV": 5.01, "stable_charges": [0], "further_charges_may_be_stable": true, "transition_levels": [], "formation_energy_with_fermi_level_at_valence_band_top_eV": {"0": 1.51}, "formation_energy_with_fermi_level_in_mid_gap_eV": 1.51, "growth_for_these_energies": {"chemical_potentials_from_elements_at_0_K_eV": {"S": 0.0}, "in_equilibrium_with": ["the phases into which the crystal would decompose, in its place", "elemental S"]}}, "structure": {"cell": {"a": 10.012, "b": 6.613, "c": 8.127, "beta": 90.42}, "sites": [["Sr", "4e", 0, 0.095, 0.25], ["C", "8f", 0.1182, 0.3594, 0.8957], ["N", "8f", 0.0592, 0.2187, 0.9467], ["S", "8f", 0.2012, 0.4502, 0.3228]], "relaxed_in": "r²SCAN", "starting_structure": "a measured one from the Crystallography Open Database"}, "ground_state": {"method": "r²SCAN", "program": "our DFT code", "energy_above_hull_meV_per_atom": 144, "magnetic_order": "none"}, "notes_on_the_results": {"notes": ["Aligned by the mean electrostatic potential, HSE06's valence-band top lies 0.41 eV below r²SCAN's, and its conduction-band bottom 0.35 eV above r²SCAN's, whose gap is 4.25 eV with the supercell's settings. Unless it is said below, a deep level stays put while those edges move, so its depth changes by that edge's shift.", "The defect is neutral at every Fermi level, with no level in the gap.", "At a charge of 0, its nearest C (at first 1.62 Å away) moves about 0.1 Å inwards.", "By these energies the crystal can't form from N₂ at 1000 K and 1 bar (−1.03 eV for N), so, of the growths that its competing phases allow, the one that needs the least of that gas is taken, whether or not it is the best. These energies put the crystal 140 meV per atom above its competing phases of other formulas, so it is taken as level with them, which narrows the chemical potentials' range or fixes them.", "No run was made at a negative charge, since the search stops where PBEsol shows no level of the defect's own for more electrons, so such a state isn't ruled out.", "With the Fermi level at the conduction-band bottom, N on S's site and a distant vacancy of N together cost 2.7 eV less, so there this vacancy may turn into such a pair.", "No growth is in equilibrium with so unstable a crystal. Its own atoms' chemical potentials are on average 0.14 eV higher than those that are used, and one element's may be many times that, which would shift the formation energies, but not the levels.", "HSE06 often makes so wide a gap too narrow, by a few tenths of an eV or, in the widest, by over 2 eV, so levels may lie further from one edge or both than is given, and one just inside the true gap may be missed. The edges' error also passes into the formation energies of charged states, and of those with a shallow or localised carrier."]}, "run_times": {"this_property": ["Our DFT code, r²SCAN single point (14 atoms, 45 k-points): 9 s on 4 vCPUs (AMD EPYC).", "Our DFT code, HSE06 single point with band energies (14 atoms, 24 k-points, bands at 8 k-points): 95 s on 16 vCPUs (AMD EPYC).", "Our DFT code, r²SCAN single point with band energies (14 atoms, 75 k-points, bands at 4 k-points): 10 s on 4 vCPUs (AMD EPYC).", "Our DFT code, r²SCAN DFPT Γ-point phonons, permittivity and Born charges with their ground state (14 atoms, 45 k-points, further k-points of its own for the field's response): 19 s on 16 vCPUs (AMD EPYC).", "pydefect, finite-size charge corrections, 3 runs: 3 to 4 s each on 4 vCPUs (AMD EPYC), summing to 10 s.", "Its runs, timed or not, include those on the perfect crystal, and any on an element, but not those behind its hull of competing phases."]}}